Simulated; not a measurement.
{"formula": "CaYPS", "space_group": "R3m", "property": "effective masses", "method": {"name": "r²SCAN without spin–orbit coupling or phonons, as the bare bands' conductivity masses, averaged over each edge's carriers at 300 K", "program": "The DFT code and BoltzTraP2 26.3.1", "known_error": "In our tests against HSE06 with spin–orbit coupling, r²SCAN's mean masses were 8% off for the electrons of 12 semiconductors and 13% off for the holes of nine, which were mostly too light."}, "notes": ["A carrier's mass is the harmonic mean over directions.", "The distance to the next band is the least at one k-point, among the states within 0.1 eV of the edge.", "Spin–orbit coupling splits a degenerate valence top, and can make the holes' density-of-states mass lighter.", "Coordinates of k are in the reciprocal axes of the conventional cell."], "values": {"electron_mass_mₑ": 0.33, "electron_masses_by_direction_mₑ": {"in the ab plane": 0.33, "along c": 0.34}, "electron_density_of_states_mass_mₑ": 0.91, "effective_density_of_conduction_states_at_300_K_per_cm3": 2.2e+19, "conduction_bottom_at": "zone-boundary point k = (0, 0.5, 1)", "distance_to_the_next_conduction_band_eV": 3.02, "hole_mass_mₑ": 0.62, "hole_masses_by_direction_mₑ": {"in the ab plane": 0.55, "along c": 0.8}, "hole_density_of_states_mass_mₑ": 0.97, "effective_density_of_valence_states_at_300_K_per_cm3": 2.4e+19, "valence_top_at": "Γ", "distance_to_the_next_valence_band_eV": 0.0}, "structure": {"cell": {"a": 4.033, "c": 19.886}, "sites": [["Ca", "3a", 0, 0, 0], ["Y", "3a", 0, 0, 0.4943], ["P", "3a", 0, 0, 0.7523], ["S", "3a", 0, 0, 0.2453]], "relaxed_in": "r²SCAN", "starting_structure": "a calculated one from the Alexandria database"}, "ground_state": {"method": "r²SCAN", "program": "dft", "energy_above_hull_meV_per_atom": 84, "magnetic_order": "none"}, "notes_on_the_results": {"notes": ["Two bands meet at the valence top, to within 5 meV.", "The remaining notes are on the crystal's structure and ground state.", "At its size, the gap in r²SCAN is typically 20 to 40% too narrow, by our tests, and can be under half the real one."]}, "run_times": {"this_property": ["r²SCAN single point with band energies, 6 runs (4 atoms, 256 k-points): from 8 s (bands at 58 k-points) to 15 s (bands at 320 k-points) on 4 vCPUs (AMD EPYC), summing to 72 s.", "BoltzTraP2, band interpolation and Boltzmann transport (4 atoms, 4 bands, 705 irreducible k-points): 38 s on 4 vCPUs (Intel Xeon).", "Together these used 7.3 vCPU-minutes."]}}